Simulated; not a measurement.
{"title": "Co-reactant's ligand exchange, on hydroxylated anatase TiO₂(001), with 4.7 terminal OH per nm²: first Ti(OiPr)₄ binds at O–H and loses OiPr as iPrOH; and in this step H₂O replaces the grafted group's OiPr with OH, releasing iPrOH", "sort": "co-reactant's ligand exchange", "process": "Steps of this sort occur in a co-reactant's half-cycle of atomic layer deposition. These molecules and this surface are one of many combinations that were calculated for comparison, and need not be a working process.", "equation": "O–Ti(OiPr)₃* + H₂O → O–Ti(OH)(OiPr)₂* + iPrOH", "notation": "A star marks what is bound to the surface. The atoms before a grafted atom count the surface's hydrogens that its ligands have taken, and it may be bonded to more. OiPr is isopropoxo.", "surface": "hydroxylated anatase TiO₂(001), with 4.7 terminal OH per nm², carrying the product of O–H* + Ti(OiPr)₄ → O–Ti(OiPr)₃* + iPrOH. Its Ti atom is bonded to one O and one OH of the face's own", "molecules": ["Ti(OiPr)₄, tetraisopropoxotitanium (TTIP)", "H₂O, water", "iPrOH, isopropanol"], "series": [{"series": "on several surfaces: first Ti(OiPr)₄ binds at X–H and loses OiPr as iPrOH; and in this step H₂O replaces the grafted group's OiPr with OH, releasing iPrOH", "what_changes": "the surface", "here": "hydroxylated anatase TiO₂(001), with 4.7 terminal OH per nm²"}, {"series": "on hydroxylated anatase TiO₂(001), with 4.7 terminal OH per nm²: first TiL₄ binds at O–H and loses L as HL; and in this step H₂O replaces the grafted group's L with OH, releasing HL", "what_changes": "the ligand L", "here": "OiPr"}, {"series": "on hydroxylated anatase TiO₂(001), with 4.7 terminal OH per nm²: H₂O replaces one OiPr of grafted Ti(OiPr)₄", "what_changes": "the number of ligands lost to the surface before", "here": 1}], "method": {"slab": "The slab was cut from the bulk crystal, with 4 trilayers, of which the lowest 2 are held. Split water has opened every third row of its Ti–O–Ti bridges, at places that were sought with the learned potential PET-MAD and ranked in r²SCAN+rVV10. Its back has the same ending, which is held too. The cell has r²SCAN+rVV10's own lattice constants. The spacing of the opened rows is this cell's, and the slab leaves out the real clean face's reconstruction. One OH in six gives no hydrogen bond. For this record DFT relaxed all but the 63 held atoms of the slab's 159 (Ti₃₇C₉H₃₂O₈₁), in a periodic cell of 11.33 by 11.33 Å at 90° (1.28 nm²) that is 30 Å high.", "dft": "Plane-wave PAW DFT in our DFT code, with a cutoff of 540 eV (around which the plane waves fade out), a 2×2 mesh of k-points shifted from Γ by 0.5 and 0.5 of a step, Gaussian smearing of 0.01 eV and a dipole correction. Each gas is one molecule in a box, at the same cutoff. Structures were converged on r²SCAN+rVV10's own forces, to 0.03 eV/Å unless a doubt says otherwise, by our optimiser, in which a learned potential only chooses the next point. Each energy is then a single point with a search for lower electronic states, magnetic ones included. The values in HSE06-D3(BJ), rev-vdW-DF2, RPBE and ωB97M-V are such single points on r²SCAN+rVV10's structures, and not those methods' own minima or saddles. RPBE has no dispersion term, so can put a state that dispersion binds, as it does a large adsorbed molecule, far too high.", "search": "Paths were searched with the potential PET-MAD (PET-MAD-S 1.6, learned from r²SCAN without spin), with D3(BJ) added. From 12 choices of reacting atoms it relaxed 288 poses with the bonds half made, tried to climb from 38 of them to saddles, and drove the bonds from 20 other starts, and found 36 paths, repeats included. The choices were of these sorts: at the grafted Ti, with the molecule's hydrogen going straight to the OiPr; at the grafted Ti, with the molecule's proton passed on by an OH bonded to one Ti; at the grafted Ti, with the molecule's proton passed on by an OH bonded to two Ti. A second learned potential made 182 further searches for saddles and relaxed 200 poses of the adsorbed gas. 9 of the lowest paths were then tried in DFT. The record gives one that runs downhill from the gas if there is one, and otherwise the lowest, preferring those without side reactions. Each saddle has a negative curvature in DFT, and was followed down on both sides. A lower path, or another reaction altogether, may exist. Any barrier between the gas and the path's start wasn't searched for in DFT.", "zero_point_terms": "They are harmonic, from the vibrations of 15 atoms at and around the reacting bonds, with all the others held. Each is for r²SCAN+rVV10's own states, and needn't suit a method whose value is between others. None is given for a value whose free molecule isn't wholly among those atoms.", "warnings": "The optimiser's points go through the program's interface for dynamics, which can warn of a trajectory's energy whenever the search jumps to an unrelated structure. A real change of electronic state at a given structure shows against its single point, and is then listed as a doubt."}, "known_errors": ["This sort of step missed our check against measurements. Against 4 measured apparent activation energies, of silanes with silica's OH and of water with Al–CH₃, with zero-point terms added, r²SCAN+rVV10 was off by 0.27 eV on average (31% of their mean size), and too low in 2. On the same structures the error was 0.26 eV (30%) in HSE06-D3(BJ), 0.28 eV (33%) in rev-vdW-DF2, 0.48 eV (56%) in RPBE. Of 5 differences over 0.3 eV between those cases, r²SCAN+rVV10 had the right sign in 3, and was off by 0.45 eV (55%) on average. One reference was measured in supercritical CO₂, and one is our slope through two measured rates. No barrier of a metal precursor, or on a nitride, was checked. As a rough test of energies, one molecule's ligand exchanges in r²SCAN+rVV10 released this share of a whole cycle's measured heat, which includes the film's condensation: 72% for Al₂O₃.", "In 97 random steps of this kind, searched with one potential, a second search with twice the tries found a path more than 0.1 eV lower, or one with no barrier, in 16, where barriers averaged 0.9 eV. Three slower ones hadn't ended, and neither search can find a mechanism that wasn't among its routes.", "On our structures, mostly of non-metals, VASP's single points repeated 133 of r²SCAN+rVV10's barriers to 0.008 eV on average (1% of their mean size), and 159 reaction energies to 0.012 eV (1%). A finer k-mesh moved such values by under 0.01 eV on average (under 1%), and by 0.17 eV at most.", "Energies are electronic ones, extrapolated to no smearing, with no zero-point, thermal or entropy terms and no spin–orbit coupling. They hold for this slab and coverage, and the slab's size wasn't varied for this case."], "doubts": ["Some of these results are doubtful; see the notes after them."], "reacting_bonds": {"site_and_mechanism": "at the grafted Ti, with the molecule's proton passed on by an OH bonded to one Ti", "bonds_to_form": ["Ti126–O160", "H161–O115", "H124–O141"], "bonds_to_break": ["O160–H161", "O115–H124"], "bonds_free_to_break_or_stay": ["Ti126–O141"]}, "outcome": "One saddle was found on the path. The path's largest rise is from the adsorbed complex to the products apart.", "values": [{"quantity": "barrier, for a later part of the step", "definition": "The energy of the saddle less that of the adsorbed complex. The path itself starts 0.47 eV above the latter, and no barrier between those two was calculated.", "eV": {"r²SCAN+rVV10": 0.52, "HSE06-D3(BJ)": 0.58, "rev-vdW-DF2": 0.51, "RPBE": 0.45, "ωB97M-V": 0.54}, "agreement": "The slab's 4 methods with dispersion span 0.07 eV, or 13% of r²SCAN+rVV10's value.", "zero_point_term_to_add_eV": {"r²SCAN+rVV10": -0.09}}, {"quantity": "saddle's energy from the gas, for a later part of the step", "definition": "The energy of the saddle less that of the reactants apart. It's negative where the saddle lies below the gas's level.", "eV": {"r²SCAN+rVV10": -0.13, "HSE06-D3(BJ)": -0.01, "rev-vdW-DF2": -0.06, "RPBE": 0.19, "ωB97M-V": -0.03}, "agreement": "The slab's 4 methods with dispersion agree on the sign, and span 0.12 eV, or 92% of r²SCAN+rVV10's value. RPBE, without dispersion, has the opposite sign to r²SCAN+rVV10.", "zero_point_term_to_add_eV": {"r²SCAN+rVV10": 0.02}}, {"quantity": "reverse barrier, for a part of the step", "definition": "The energy of the saddle less that of the path's end.", "eV": {"r²SCAN+rVV10": 0.03, "HSE06-D3(BJ)": 0.06, "rev-vdW-DF2": 0.03, "RPBE": 0.1, "ωB97M-V": 0.08}, "agreement": "The slab's 4 methods with dispersion span 0.05 eV.", "zero_point_term_to_add_eV": {"r²SCAN+rVV10": -0.08}}, {"quantity": "largest rise", "definition": "Each method's own largest rise from one state to a later one, between the reactants and the products, among the states that it calculated. In r²SCAN+rVV10 it's from the adsorbed complex to the products apart.", "eV": {"r²SCAN+rVV10": 1.08, "HSE06-D3(BJ)": 0.96, "rev-vdW-DF2": 0.91, "RPBE": 0.45, "ωB97M-V": 0.95}, "agreement": "The slab's 4 methods with dispersion span 0.17 eV, or 16% of r²SCAN+rVV10's value."}, {"quantity": "adsorption energy", "definition": "The energy of the adsorbed complex less that of the reactants apart. It's negative where the gas binds, before it reacts. Only places near the reacting sites were searched.", "eV": {"r²SCAN+rVV10": -0.65, "HSE06-D3(BJ)": -0.59, "rev-vdW-DF2": -0.57, "RPBE": -0.26, "ωB97M-V": -0.57}, "agreement": "The slab's 4 methods with dispersion agree on the sign, and span 0.08 eV, or 12% of r²SCAN+rVV10's value. RPBE, without dispersion, has the same sign as r²SCAN+rVV10.", "zero_point_term_to_add_eV": {"r²SCAN+rVV10": 0.11}}, {"quantity": "reaction energy", "definition": "The energy of the products apart less that of the reactants apart. It's negative where the step releases energy. The surface after was relaxed from this path's end, and may not be in its lowest form.", "eV": {"r²SCAN+rVV10": 0.43, "HSE06-D3(BJ)": 0.37, "rev-vdW-DF2": 0.34, "RPBE": -0.42, "ωB97M-V": 0.38}, "agreement": "The slab's 4 methods with dispersion agree on the sign, and span 0.09 eV, or 21% of r²SCAN+rVV10's value. RPBE, without dispersion, has the opposite sign to r²SCAN+rVV10."}, {"quantity": "reaction energy to the lowest product found", "definition": "The same equation's energy, to the lowest product of a separate search over sites and conformers, which a learned potential proposed and DFT relaxed. No path to that product was calculated. This case's series take this value. Its route or site, before it relaxed: at the grafted Ti, with the molecule's proton passed on by an OH bonded to one Ti. In it O115 is bonded to H161 and Ti103; Ti126 is bonded to O130, O123, O160, O152 and O116; O160 is bonded to H162 and Ti126; H161 is bonded to O115. It's the lower of the two in r²SCAN+rVV10, but in RPBE the product of the plain reaction energy lies lower.", "eV": {"r²SCAN+rVV10": -0.03, "HSE06-D3(BJ)": 0.12, "rev-vdW-DF2": 0.17, "RPBE": 0.27, "ωB97M-V": -0.06}, "agreement": "The slab's 4 methods with dispersion disagree on the sign, and span 0.23 eV."}, {"quantity": "reaction energy before anything leaves", "definition": "The energy of the path's end less that of the reactants apart.", "eV": {"r²SCAN+rVV10": -0.16, "HSE06-D3(BJ)": -0.07, "rev-vdW-DF2": -0.09, "RPBE": 0.09, "ωB97M-V": -0.11}, "agreement": "The slab's 4 methods with dispersion agree on the sign, and span 0.09 eV, or 56% of r²SCAN+rVV10's value. RPBE, without dispersion, has the opposite sign to r²SCAN+rVV10.", "zero_point_term_to_add_eV": {"r²SCAN+rVV10": 0.09}}, {"quantity": "desorption energy of what leaves", "definition": "The energy of the products apart less that of the path's end. It includes the surface's relaxation afterwards, and no barrier to it was searched for.", "eV": {"r²SCAN+rVV10": 0.6, "HSE06-D3(BJ)": 0.44, "rev-vdW-DF2": 0.42, "RPBE": -0.51, "ωB97M-V": 0.49}, "agreement": "The slab's 4 methods with dispersion agree on the sign, and span 0.18 eV, or 30% of r²SCAN+rVV10's value. RPBE, without dispersion, has the opposite sign to r²SCAN+rVV10."}], "notes": ["No rate is given, since the barrier or the vibrations that were calculated don't support one."], "states": {"about": "All of these are r²SCAN+rVV10's, unless a key names another method. An atom's number is its place in the cell, and a bonded neighbour is any atom within about 1.3 times the sum of the covalent radii, which at a saddle can be a mere contact. Energies count from the surface before the step, with any arriving gas far away. An imaginary wavenumber is from DFT's curvature along a direction that the optimiser's model gave, so its size is a lower limit. Stiff vibrations are the harmonic ones above 1300 cm⁻¹, of the atoms around the reacting bonds alone. A slab's gap and edges are those of the whole thin slab at its k-points, surface states and underside included, so they aren't the material's own. Those points omit Γ, so they can overstate even the slab's gap, and serve only to compare states. Where a molecule has no bound empty level, its LUMO is a state of its box. The dipole is the whole cell's, and is positive where its positive end is on top.", "in_order": [{"state": "the surface before the step", "is": "a minimum", "lengths_Å": {"H124–O141": 3.36, "O115–H124": 1.03, "Ti126–O141": 1.79}, "stiff_vibrations_per_cm": [1336, 2519, 3001, 3445], "bonded_neighbours_Å": {"O115": "H124 1.03, Ti103 1.81", "H124": "O115 1.03", "Ti126": "O130 1.78, O141 1.79, O152 1.89, O123 1.92, O116 2.20", "O141": "C139 1.42, Ti126 1.79"}, "bader_charges_e": {"O115": -1.2, "H124": 0.65, "Ti126": 2.3, "O141": -1.12}, "gap_eV": {"r²SCAN+rVV10": 2.17, "HSE06-D3(BJ)": 3.26}, "band_edges_from_the_vacuum_eV": {"r²SCAN+rVV10": {"highest_filled": -6.55, "lowest_empty": -4.39}, "HSE06-D3(BJ)": {"highest_filled": -7.33, "lowest_empty": -4.07}}, "dipole_e_Å": 0.37}, {"state": "the arriving gas", "is": "a molecule of H₂O", "lengths_Å": {"O160–H161": 0.96}, "stiff_vibrations_per_cm": [1642, 3811, 3913], "bonded_neighbours_Å": {"O160": "H161 0.96, H162 0.96", "H161": "O160 0.96"}, "bader_charges_e": {"O160": -1.13, "H161": 0.57}, "homo_lumo_gap_eV": {"r²SCAN+rVV10": 7.22, "HSE06-D3(BJ)": 7.97}}, {"state": "the adsorbed complex", "is": "a minimum off the path, the lowest that was found with the gas whole, which may lie at another site", "energy_eV": -0.65, "lengths_Å": {"O160–H161": 0.98, "O160–H125": 1.6, "H161–O117": 1.76}, "stiff_vibrations_per_cm": [1342, 1664, 2640, 2987, 3392, 3472, 3824], "bonded_neighbours_Å": {"O117": "H120 1.01, Ti107 1.78", "H125": "O118 1.01", "O160": "H162 0.96, H161 0.98", "H161": "O160 0.98"}, "bader_charges_e": {"O117": -1.18, "H125": 0.65, "O160": -1.19, "H161": 0.63, "sum over the atoms from the gas": 0.03}, "gap_eV": {"r²SCAN+rVV10": 2.19, "HSE06-D3(BJ)": 3.25}, "dipole_e_Å": 0.41}, {"state": "the path's start", "is": "a minimum", "energy_eV": -0.18, "lengths_Å": {"Ti126–O160": 2.14, "H161–O115": 1.48, "H124–O141": 0.97, "O160–H161": 1.04, "O115–H124": 2.96, "Ti126–O141": 2.1}, "other_bonds_since_the_reactants": "H121–O123 formed, and O116–H121 and O123–Ti126 parted"}, {"state": "the saddle", "is": "a saddle", "energy_eV": -0.13, "lengths_Å": {"Ti126–O160": 2.05, "H161–O115": 1.19, "H124–O141": 0.97, "O160–H161": 1.23, "O115–H124": 3.11, "Ti126–O141": 2.11}, "angles_deg": {"H161–O160–Ti126": 119, "O141–Ti126–O160": 72, "O160–H161–O115": 177, "H124–O115–H161": 42, "O115–H124–O141": 117, "Ti126–O141–H124": 112}, "imaginary_wavenumber_per_cm": 438, "stiff_vibrations_per_cm": [1332, 1387, 1558, 3105, 3171, 3752, 3800], "bonded_neighbours_Å": {"O115": "H161 1.19, Ti103 1.76", "H124": "O141 0.97", "Ti126": "O152 1.78, O130 1.79, O116 1.85, O160 2.05, O141 2.11", "O141": "H124 0.97, C139 1.47, Ti126 2.11", "O160": "H162 0.96, H161 1.23, Ti126 2.05", "H161": "O115 1.19, O160 1.23"}, "bader_charges_e": {"O115": -1.14, "H124": 0.62, "Ti126": 2.3, "O141": -1.17, "O160": -1.25, "H161": 0.64}, "gap_eV": {"r²SCAN+rVV10": 2.79, "HSE06-D3(BJ)": 3.88}, "dipole_e_Å": 0.84, "other_bonds_since_the_reactants": "H121–O123 formed, and O116–H121 and O123–Ti126 parted"}, {"state": "the path's end", "is": "a minimum", "energy_eV": -0.16, "lengths_Å": {"Ti126–O160": 1.99, "H161–O115": 1.04, "H124–O141": 0.97, "O160–H161": 1.5, "O115–H124": 3.26, "Ti126–O141": 2.12}, "stiff_vibrations_per_cm": [1335, 1379, 2432, 3094, 3130, 3726, 3804], "bonded_neighbours_Å": {"O115": "H161 1.04, Ti103 1.81", "H124": "O141 0.97", "Ti126": "O152 1.78, O130 1.80, O116 1.88, O160 1.99, O141 2.12", "O141": "H124 0.97, C139 1.47, Ti126 2.12", "O160": "H162 0.96, Ti126 1.99", "H161": "O115 1.04"}, "bader_charges_e": {"O115": -1.19, "H124": 0.62, "Ti126": 2.31, "O141": -1.17, "O160": -1.24, "H161": 0.65}, "gap_eV": {"r²SCAN+rVV10": 2.58, "HSE06-D3(BJ)": 3.67}, "dipole_e_Å": 0.74, "other_bonds_since_the_reactants": "H121–O123 formed, and O116–H121 and O123–Ti126 parted"}, {"state": "the surface after the step", "is": "a minimum", "lengths_Å": {"Ti126–O160": 1.87, "H161–O115": 0.99, "O160–H161": 1.76}, "stiff_vibrations_per_cm": [3195, 3259, 3847], "bonded_neighbours_Å": {"O115": "H161 0.99, Ti103 1.83", "Ti126": "O152 1.76, O130 1.77, O116 1.85, O160 1.87", "O160": "H162 0.96, Ti126 1.87", "H161": "O115 0.99"}, "bader_charges_e": {"O115": -1.2, "Ti126": 2.27, "O160": -1.21, "H161": 0.65}, "gap_eV": {"r²SCAN+rVV10": 2.71, "HSE06-D3(BJ)": 3.82}, "band_edges_from_the_vacuum_eV": {"r²SCAN+rVV10": {"highest_filled": -6.97, "lowest_empty": -4.26}, "HSE06-D3(BJ)": {"highest_filled": -7.74, "lowest_empty": -3.92}}, "dipole_e_Å": 0.46, "other_bonds_since_the_reactants": "H121–O123 formed, and O116–H121 and O123–Ti126 parted"}, {"state": "the leaving gas", "is": "a molecule of C₃H₈O", "lengths_Å": {"H124–O141": 0.96}, "stiff_vibrations_per_cm": [1341, 1391, 2950, 3810], "bonded_neighbours_Å": {"H124": "O141 0.96", "O141": "H124 0.96, C139 1.43"}, "bader_charges_e": {"H124": 0.55, "O141": -1.11}, "homo_lumo_gap_eV": {"r²SCAN+rVV10": 6.3, "HSE06-D3(BJ)": 6.89}}]}, "structures": {"about": "Positions in Å of the reacting groups and the atoms that hold them, with the vacuum along +z. The slab is periodic in its plane, so two bonded atoms may be printed a cell apart. The minima and saddles are r²SCAN+rVV10's.", "the path's start": "Ti103 3.78 6.11 15.55; O115 3.68 5.09 16.94; O116 -0.01 5.09 17.00; H124 2.65 4.57 19.66; Ti126 0.24 5.33 18.79; O130 -0.93 4.14 19.41; C138 1.26 2.80 21.64; C139 1.77 2.83 20.22; C140 3.17 2.29 20.06; O141 1.75 4.23 19.75; H142 1.16 1.77 21.98; H143 1.95 3.32 22.30; H144 0.28 3.28 21.70; H145 1.08 2.32 19.54; H146 3.87 2.84 20.69; H147 3.49 2.34 19.02; H148 3.19 1.25 20.37; O152 -0.46 6.90 19.27; O160 2.10 6.34 18.47; H161 2.77 5.84 17.85; H162 2.04 7.23 18.11", "the saddle": "Ti103 3.78 6.10 15.53; O115 3.66 5.08 16.96; O116 -0.01 5.09 17.01; H124 2.60 4.56 19.84; Ti126 0.30 5.32 18.82; O130 -0.90 4.13 19.40; C138 1.24 2.73 21.77; C139 1.73 2.79 20.34; C140 3.11 2.24 20.14; O141 1.71 4.20 19.91; H142 1.14 1.69 22.09; H143 1.94 3.23 22.44; H144 0.26 3.21 21.86; H145 1.02 2.30 19.68; H146 3.84 2.76 20.78; H147 3.43 2.32 19.10; H148 3.13 1.18 20.41; O152 -0.42 6.88 19.29; O160 2.15 6.15 18.51; H161 2.93 5.59 17.74; H162 2.14 7.08 18.25", "the path's end": "Ti103 3.78 6.10 15.51; O115 3.70 5.05 16.98; O116 -0.03 5.10 17.02; H124 2.49 4.77 19.99; Ti126 0.25 5.38 18.85; O130 -0.91 4.12 19.39; C138 1.23 2.83 21.94; C139 1.72 2.96 20.52; C140 3.14 2.49 20.30; O141 1.62 4.37 20.13; H142 1.19 1.78 22.23; H143 1.90 3.35 22.63; H144 0.23 3.25 22.04; H145 1.05 2.43 19.84; H146 3.83 3.05 20.94; H147 3.44 2.60 19.26; H148 3.23 1.44 20.57; O152 -0.55 6.91 19.27; O160 2.06 6.16 18.56; H161 3.04 5.46 17.67; H162 2.06 7.08 18.26"}, "notes_on_the_results": {"doubts": ["The path's start lies 0.47 eV above the adsorbed complex. No path up to it was converged, so a higher saddle may lie there. Or a much easier way may start from that complex.", "At the path's start O115–H124 parted already. No saddle was located for that, and one may lie higher.", "By the path's start, O116–H121 parted too. The equation doesn't show that, and the energies include it.", "Another proposed path, which might be lower, came to nothing in DFT. It reacted in another way first."]}, "run_times": ["search for the lowest product with the learned potential PET-MAD and D3(BJ), 2 runs (162 to 171 atoms): 575 to 931 s each on 16 vCPUs (AMD EPYC, Intel Xeon).", "first guesses at the step's saddles with the learned potential PET-MAD and D3(BJ), 2 runs (162 to 171 atoms): 889 to 1,009 s each on 16 vCPUs (AMD EPYC).", "relaxations with a learned potential, and not DFT, 3 runs (150 to 162 atoms): 23 to 52 s each on one shared H100.", "checks of the proposed structures with the learned potential PET-MAD and D3(BJ), 3 runs (162 to 171 atoms): 96 to 895 s each on 8 vCPUs (AMD EPYC, Intel Xeon).", "r²SCAN+rVV10 relaxation in our DFT code, with the learned potential PET-MAD choosing the steps, 16 runs (126 to 162 atoms): 88 to 323 s each on 16 vCPUs (AMD EPYC).", "r²SCAN+rVV10 single point in our DFT code, with a search for lower electronic states, 19 runs (126 to 162 atoms): 220 to 828 s each on 16 vCPUs (AMD EPYC, Intel Xeon).", "r²SCAN+rVV10 relaxation of a molecule in our DFT code, with the learned potential PET-MAD choosing the steps (45 atoms): 53 s on 16 vCPUs (AMD EPYC).", "r²SCAN+rVV10 single point of a molecule in our DFT code, with a search for lower electronic states (45 atoms): 74 s on 16 vCPUs (AMD EPYC).", "search for the step's paths with the learned potential PET-MAD and D3(BJ) (162 atoms): 12,476 s on 16 vCPUs (AMD EPYC).", "searches for saddles and their ends with a learned potential, and not DFT, 3 runs (162 atoms): 37 to 499 s each on one shared H100.", "turning groups about their bonds, with no energies: 5 s on 4 vCPUs (AMD EPYC).", "r²SCAN+rVV10 relaxation of a molecule in our DFT code, with the learned potential PET-MAD choosing the steps, 3 runs (3 to 12 atoms): 12 to 39 s each on 8 vCPUs (AMD EPYC).", "r²SCAN+rVV10 single point of a molecule in our DFT code, with a search for lower electronic states, 3 runs (3 to 12 atoms): 15 to 39 s each on 8 vCPUs (AMD EPYC).", "r²SCAN+rVV10 search for saddles and their ends in our DFT code, with the learned potential PET-MAD choosing the steps (162 atoms): 5,685 s on 16 vCPUs (AMD EPYC).", "rev-vdW-DF2 single point in our DFT code, with a search for lower electronic states, 2 runs (150 to 159 atoms): 239 to 243 s each on 16 vCPUs (AMD EPYC).", "RPBE single point in our DFT code, with a search for lower electronic states, 2 runs (150 to 159 atoms): 173 to 201 s each on 16 vCPUs (AMD EPYC).", "HSE06-D3(BJ) single point in our DFT code, with a search for lower electronic states, 2 runs (150 to 159 atoms): 34 to 37 s each on one H200.", "ωB97M-V single point in our DFT code, with a search for lower electronic states, 2 runs (150 to 159 atoms): 107 to 111 s each on one H200.", "rev-vdW-DF2 single point of a molecule in our DFT code, with a search for lower electronic states, 2 runs (3 to 12 atoms): 11 to 25 s each on 8 vCPUs (AMD EPYC).", "RPBE single point of a molecule in our DFT code, with a search for lower electronic states, 2 runs (3 to 12 atoms): 6 to 14 s each on 8 vCPUs (AMD EPYC).", "HSE06-D3(BJ) single point of a molecule in our DFT code, with a search for lower electronic states, 2 runs (3 to 12 atoms): 12 to 29 s each on 8 vCPUs (AMD EPYC).", "ωB97M-V single point of a molecule in our DFT code, with a search for lower electronic states, 2 runs (3 to 12 atoms): 34 to 82 s each on 8 vCPUs (AMD EPYC).", "rev-vdW-DF2 single points on 4 structures in our DFT code, with a search for lower electronic states (162 atoms): 756 s on 16 vCPUs (AMD EPYC).", "RPBE single points on 4 structures in our DFT code, with a search for lower electronic states (162 atoms): 701 s on 16 vCPUs (AMD EPYC).", "HSE06-D3(BJ) single points on 4 structures in our DFT code, with a search for lower electronic states (162 atoms): 142 s on one H200.", "ωB97M-V single points on 4 structures in our DFT code, with a search for lower electronic states (162 atoms): 455 s on one H200.", "r²SCAN+rVV10 force constants by finite differences in our DFT code, 5 runs (150 to 162 atoms): 2,334 to 3,010 s each on 16 vCPUs (AMD EPYC, Intel Xeon).", "r²SCAN+rVV10 force constants by finite differences in our DFT code, 2 runs (3 to 12 atoms): 35 to 119 s each on 8 vCPUs (AMD EPYC)."]}